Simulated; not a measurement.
{"series": "on several surfaces: first WCl₅ binds at X–H and loses Cl as HCl; and in this step NH₃ replaces the grafted group's Cl with NH₂, releasing HCl", "what_changes": "the surface", "about": "These values are gathered from the members' own records, and the series may have further members that aren't given here. A pair of members is compared in the methods that have both. The methods disagree on it if two put it in opposite orders, each by more than any stated margin, and it's otherwise too close to tell if one is within that margin. Signs are counted likewise. A percentage is null where the mean size is within the margin. Agreement between methods doesn't show that they're right.", "quantities": [{"quantity": "the barrier from the lowest earlier minimum on the surface to the saddle, in eV", "methods_and_checks": [{"for": ["α-cristobalite SiO₂(101) with 4.9 single silanols per nm²"], "about": "Plane-wave PAW DFT on slabs in the DFT code, with no zero-point terms. A learned potential proposed the structures, r²SCAN+rVV10 converged them, and any other method is a single point on those. This sort of step missed our check against measurements. Against 4 measured apparent activation energies, of silanes with silica's OH and of water with Al–CH₃, with zero-point terms added, r²SCAN+rVV10 was off by 0.27 eV on average (31% of their mean size), and too low in 2. On the same structures the error was 0.26 eV (30%) in HSE06-D3(BJ), 0.28 eV (33%) in rev-vdW-DF2, 0.48 eV (56%) in RPBE. Of 5 differences over 0.3 eV between those cases, r²SCAN+rVV10 had the right sign in 3, and was off by 0.45 eV (55%) on average. One reference was measured in supercritical CO₂, and one is our slope through two measured rates. No barrier of a metal precursor, or on a nitride, was checked. As a rough test of energies, one molecule's ligand exchanges in r²SCAN+rVV10 released this share of a whole cycle's measured heat, which includes the film's condensation: 72% for Al₂O₃. RPBE has no dispersion term, so can put a state that dispersion binds, as it does a large adsorbed molecule, far too high. The methods' agreement is therefore also counted without it. A value “on a cluster” is a hybrid's on the slab, corrected to the named method on a cluster that is cut from it, and so isn't independent of that hybrid's."}, {"for": ["β-Si₃N₄(0001) with 6.0 NH₂ and 6.0 NH per nm²"], "about": "Plane-wave PAW DFT on slabs in the DFT code, with no zero-point terms. A learned potential proposed the structures, r²SCAN+rVV10 converged them, and any other method is a single point on those. This sort of step missed our check against measurements. Against 4 measured apparent activation energies, of silanes with silica's OH and of water with Al–CH₃, with zero-point terms added, r²SCAN+rVV10 was off by 0.27 eV on average (31% of their mean size), and too low in 2. On the same structures the error was 0.26 eV (30%) in HSE06-D3(BJ), 0.28 eV (33%) in rev-vdW-DF2, 0.48 eV (56%) in RPBE. Of 5 differences over 0.3 eV between those cases, r²SCAN+rVV10 had the right sign in 3, and was off by 0.45 eV (55%) on average. One reference was measured in supercritical CO₂, and one is our slope through two measured rates. No barrier of a metal precursor, or on a nitride, was checked. As a rough test of energies, one molecule's ligand exchanges in r²SCAN+rVV10 released this share of a whole cycle's measured heat, which includes the film's condensation: 72% for Al₂O₃. RPBE has no dispersion term, so can put a state that dispersion binds, as it does a large adsorbed molecule, far too high. The methods' agreement is therefore also counted without it."}], "members": [{"member": "α-cristobalite SiO₂(101) with 4.9 single silanols per nm²", "note": "Its own record lists a doubt. Its saddle is very loose, or another motion's.", "r²SCAN+rVV10": 1.67, "HSE06-D3(BJ)": 1.55, "rev-vdW-DF2": 1.53, "RPBE": 1.17, "ωB97M-V on a cluster": 1.57}, {"member": "β-Si₃N₄(0001) with 6.0 NH₂ and 6.0 NH per nm²", "r²SCAN+rVV10": 1.17, "HSE06-D3(BJ)": 1.15, "rev-vdW-DF2": 1.09, "RPBE": 1.02, "ωB97M-V": 1.34}], "agreement": {"margin": 0.03, "all methods but RPBE and ωB97M-V on a cluster": {"on_each_member's_sign": {"agree": 2, "disagree": 0}, "on_each_pair's_order": {"agree": 1, "disagree": 0}}, "all methods": {"on_each_member's_sign": {"agree": 2, "disagree": 0}, "on_each_pair's_order": {"agree": 1, "disagree": 0}}, "HSE06-D3(BJ) against r²SCAN+rVV10": {"on_each_member's_sign": {"agree": 2, "disagree": 0}, "on_each_pair's_order": {"agree": 1, "disagree": 0}, "mean_difference": -0.07, "mean_absolute_difference_as_percent_of_the_mean_size": 4.9, "mean_absolute_difference_in_changes_between_members_as_percent_of_their_mean_size": 20.0}, "rev-vdW-DF2 against r²SCAN+rVV10": {"on_each_member's_sign": {"agree": 2, "disagree": 0}, "on_each_pair's_order": {"agree": 1, "disagree": 0}, "mean_difference": -0.11, "mean_absolute_difference_as_percent_of_the_mean_size": 7.7, "mean_absolute_difference_in_changes_between_members_as_percent_of_their_mean_size": 12.0}, "RPBE against r²SCAN+rVV10": {"on_each_member's_sign": {"agree": 2, "disagree": 0}, "on_each_pair's_order": {"agree": 1, "disagree": 0}, "mean_difference": -0.325, "mean_absolute_difference_as_percent_of_the_mean_size": 22.9, "mean_absolute_difference_in_changes_between_members_as_percent_of_their_mean_size": 70.0}}}, {"quantity": "the largest rise on the whole way from the reactants to the products, any desorption included, in eV", "methods_and_checks": [{"for": ["α-cristobalite SiO₂(101) with 4.9 single silanols per nm²"], "about": "Plane-wave PAW DFT on slabs in the DFT code, with no zero-point terms. A learned potential proposed the structures, r²SCAN+rVV10 converged them, and any other method is a single point on those. This sort of step missed our check against measurements. Against 4 measured apparent activation energies, of silanes with silica's OH and of water with Al–CH₃, with zero-point terms added, r²SCAN+rVV10 was off by 0.27 eV on average (31% of their mean size), and too low in 2. On the same structures the error was 0.26 eV (30%) in HSE06-D3(BJ), 0.28 eV (33%) in rev-vdW-DF2, 0.48 eV (56%) in RPBE. Of 5 differences over 0.3 eV between those cases, r²SCAN+rVV10 had the right sign in 3, and was off by 0.45 eV (55%) on average. One reference was measured in supercritical CO₂, and one is our slope through two measured rates. No barrier of a metal precursor, or on a nitride, was checked. As a rough test of energies, one molecule's ligand exchanges in r²SCAN+rVV10 released this share of a whole cycle's measured heat, which includes the film's condensation: 72% for Al₂O₃. RPBE has no dispersion term, so can put a state that dispersion binds, as it does a large adsorbed molecule, far too high. The methods' agreement is therefore also counted without it. A value “on a cluster” is a hybrid's on the slab, corrected to the named method on a cluster that is cut from it, and so isn't independent of that hybrid's."}, {"for": ["β-Si₃N₄(0001) with 6.0 NH₂ and 6.0 NH per nm²"], "about": "Plane-wave PAW DFT on slabs in the DFT code, with no zero-point terms. A learned potential proposed the structures, r²SCAN+rVV10 converged them, and any other method is a single point on those. This sort of step missed our check against measurements. Against 4 measured apparent activation energies, of silanes with silica's OH and of water with Al–CH₃, with zero-point terms added, r²SCAN+rVV10 was off by 0.27 eV on average (31% of their mean size), and too low in 2. On the same structures the error was 0.26 eV (30%) in HSE06-D3(BJ), 0.28 eV (33%) in rev-vdW-DF2, 0.48 eV (56%) in RPBE. Of 5 differences over 0.3 eV between those cases, r²SCAN+rVV10 had the right sign in 3, and was off by 0.45 eV (55%) on average. One reference was measured in supercritical CO₂, and one is our slope through two measured rates. No barrier of a metal precursor, or on a nitride, was checked. As a rough test of energies, one molecule's ligand exchanges in r²SCAN+rVV10 released this share of a whole cycle's measured heat, which includes the film's condensation: 72% for Al₂O₃. RPBE has no dispersion term, so can put a state that dispersion binds, as it does a large adsorbed molecule, far too high. The methods' agreement is therefore also counted without it."}], "members": [{"member": "α-cristobalite SiO₂(101) with 4.9 single silanols per nm²", "note": "Its own record lists a doubt.", "r²SCAN+rVV10": 1.85, "HSE06-D3(BJ)": 1.77, "rev-vdW-DF2": 1.71, "RPBE": 1.17, "ωB97M-V on a cluster": 1.74}, {"member": "β-Si₃N₄(0001) with 6.0 NH₂ and 6.0 NH per nm²", "r²SCAN+rVV10": 1.72, "HSE06-D3(BJ)": 1.68, "rev-vdW-DF2": 1.57, "RPBE": 1.09, "ωB97M-V": 1.74}], "agreement": {"margin": 0.03, "all methods but RPBE and ωB97M-V on a cluster": {"on_each_member's_sign": {"agree": 2, "disagree": 0}, "on_each_pair's_order": {"agree": 1, "disagree": 0}}, "all methods": {"on_each_member's_sign": {"agree": 2, "disagree": 0}, "on_each_pair's_order": {"agree": 1, "disagree": 0}}, "HSE06-D3(BJ) against r²SCAN+rVV10": {"on_each_member's_sign": {"agree": 2, "disagree": 0}, "on_each_pair's_order": {"agree": 1, "disagree": 0}, "mean_difference": -0.06, "mean_absolute_difference_as_percent_of_the_mean_size": 3.4, "mean_absolute_difference_in_changes_between_members_as_percent_of_their_mean_size": 30.8}, "rev-vdW-DF2 against r²SCAN+rVV10": {"on_each_member's_sign": {"agree": 2, "disagree": 0}, "on_each_pair's_order": {"agree": 1, "disagree": 0}, "mean_difference": -0.145, "mean_absolute_difference_as_percent_of_the_mean_size": 8.1, "mean_absolute_difference_in_changes_between_members_as_percent_of_their_mean_size": 7.7}, "RPBE against r²SCAN+rVV10": {"on_each_member's_sign": {"agree": 2, "disagree": 0}, "on_each_pair's_order": {"agree": 1, "disagree": 0}, "mean_difference": -0.655, "mean_absolute_difference_as_percent_of_the_mean_size": 36.7, "mean_absolute_difference_in_changes_between_members_as_percent_of_their_mean_size": 38.5}}}, {"quantity": "the saddle's energy from the gas, in eV", "methods_and_checks": [{"for": ["α-cristobalite SiO₂(101) with 4.9 single silanols per nm²"], "about": "Plane-wave PAW DFT on slabs in the DFT code, with no zero-point terms. A learned potential proposed the structures, r²SCAN+rVV10 converged them, and any other method is a single point on those. This sort of step missed our check against measurements. Against 4 measured apparent activation energies, of silanes with silica's OH and of water with Al–CH₃, with zero-point terms added, r²SCAN+rVV10 was off by 0.27 eV on average (31% of their mean size), and too low in 2. On the same structures the error was 0.26 eV (30%) in HSE06-D3(BJ), 0.28 eV (33%) in rev-vdW-DF2, 0.48 eV (56%) in RPBE. Of 5 differences over 0.3 eV between those cases, r²SCAN+rVV10 had the right sign in 3, and was off by 0.45 eV (55%) on average. One reference was measured in supercritical CO₂, and one is our slope through two measured rates. No barrier of a metal precursor, or on a nitride, was checked. As a rough test of energies, one molecule's ligand exchanges in r²SCAN+rVV10 released this share of a whole cycle's measured heat, which includes the film's condensation: 72% for Al₂O₃. RPBE has no dispersion term, so can put a state that dispersion binds, as it does a large adsorbed molecule, far too high. The methods' agreement is therefore also counted without it. A value “on a cluster” is a hybrid's on the slab, corrected to the named method on a cluster that is cut from it, and so isn't independent of that hybrid's."}, {"for": ["β-Si₃N₄(0001) with 6.0 NH₂ and 6.0 NH per nm²"], "about": "Plane-wave PAW DFT on slabs in the DFT code, with no zero-point terms. A learned potential proposed the structures, r²SCAN+rVV10 converged them, and any other method is a single point on those. This sort of step missed our check against measurements. Against 4 measured apparent activation energies, of silanes with silica's OH and of water with Al–CH₃, with zero-point terms added, r²SCAN+rVV10 was off by 0.27 eV on average (31% of their mean size), and too low in 2. On the same structures the error was 0.26 eV (30%) in HSE06-D3(BJ), 0.28 eV (33%) in rev-vdW-DF2, 0.48 eV (56%) in RPBE. Of 5 differences over 0.3 eV between those cases, r²SCAN+rVV10 had the right sign in 3, and was off by 0.45 eV (55%) on average. One reference was measured in supercritical CO₂, and one is our slope through two measured rates. No barrier of a metal precursor, or on a nitride, was checked. As a rough test of energies, one molecule's ligand exchanges in r²SCAN+rVV10 released this share of a whole cycle's measured heat, which includes the film's condensation: 72% for Al₂O₃. RPBE has no dispersion term, so can put a state that dispersion binds, as it does a large adsorbed molecule, far too high. The methods' agreement is therefore also counted without it."}], "members": [{"member": "α-cristobalite SiO₂(101) with 4.9 single silanols per nm²", "note": "Its own record lists a doubt. Its saddle is very loose, or another motion's.", "r²SCAN+rVV10": -0.01, "HSE06-D3(BJ)": -0.19, "rev-vdW-DF2": -0.05, "RPBE": -0.19, "ωB97M-V on a cluster": -0.1}, {"member": "β-Si₃N₄(0001) with 6.0 NH₂ and 6.0 NH per nm²", "r²SCAN+rVV10": 0.19, "HSE06-D3(BJ)": 0.23, "rev-vdW-DF2": 0.21, "RPBE": 0.6, "ωB97M-V": 0.34}], "agreement": {"margin": 0.03, "all methods but RPBE and ωB97M-V on a cluster": {"on_each_member's_sign": {"agree": 1, "disagree": 0, "too_close_to_tell": 1}, "on_each_pair's_order": {"agree": 1, "disagree": 0}}, "all methods": {"on_each_member's_sign": {"agree": 1, "disagree": 0, "too_close_to_tell": 1}, "on_each_pair's_order": {"agree": 1, "disagree": 0}}, "HSE06-D3(BJ) against r²SCAN+rVV10": {"on_each_member's_sign": {"agree": 1, "disagree": 0, "too_close_to_tell": 1}, "on_each_pair's_order": {"agree": 1, "disagree": 0}, "mean_difference": -0.07, "mean_absolute_difference_as_percent_of_the_mean_size": 110.0, "mean_absolute_difference_in_changes_between_members_as_percent_of_their_mean_size": 110.0}, "rev-vdW-DF2 against r²SCAN+rVV10": {"on_each_member's_sign": {"agree": 1, "disagree": 0, "too_close_to_tell": 1}, "on_each_pair's_order": {"agree": 1, "disagree": 0}, "mean_difference": -0.01, "mean_absolute_difference_as_percent_of_the_mean_size": 30.0, "mean_absolute_difference_in_changes_between_members_as_percent_of_their_mean_size": 30.0}, "RPBE against r²SCAN+rVV10": {"on_each_member's_sign": {"agree": 1, "disagree": 0, "too_close_to_tell": 1}, "on_each_pair's_order": {"agree": 1, "disagree": 0}, "mean_difference": 0.115, "mean_absolute_difference_as_percent_of_the_mean_size": 295.0, "mean_absolute_difference_in_changes_between_members_as_percent_of_their_mean_size": 295.0}}}, {"quantity": "the adsorption energy, in eV", "methods_and_checks": [{"for": ["α-cristobalite SiO₂(101) with 4.9 single silanols per nm²"], "about": "Plane-wave PAW DFT on slabs in the DFT code, with no zero-point terms. A learned potential proposed the structures, r²SCAN+rVV10 converged them, and any other method is a single point on those. This sort of step missed our check against measurements. Against 4 measured apparent activation energies, of silanes with silica's OH and of water with Al–CH₃, with zero-point terms added, r²SCAN+rVV10 was off by 0.27 eV on average (31% of their mean size), and too low in 2. On the same structures the error was 0.26 eV (30%) in HSE06-D3(BJ), 0.28 eV (33%) in rev-vdW-DF2, 0.48 eV (56%) in RPBE. Of 5 differences over 0.3 eV between those cases, r²SCAN+rVV10 had the right sign in 3, and was off by 0.45 eV (55%) on average. One reference was measured in supercritical CO₂, and one is our slope through two measured rates. No barrier of a metal precursor, or on a nitride, was checked. As a rough test of energies, one molecule's ligand exchanges in r²SCAN+rVV10 released this share of a whole cycle's measured heat, which includes the film's condensation: 72% for Al₂O₃. RPBE has no dispersion term, so can put a state that dispersion binds, as it does a large adsorbed molecule, far too high. The methods' agreement is therefore also counted without it. A value “on a cluster” is a hybrid's on the slab, corrected to the named method on a cluster that is cut from it, and so isn't independent of that hybrid's."}, {"for": ["β-Si₃N₄(0001) with 6.0 NH₂ and 6.0 NH per nm²"], "about": "Plane-wave PAW DFT on slabs in the DFT code, with no zero-point terms. A learned potential proposed the structures, r²SCAN+rVV10 converged them, and any other method is a single point on those. This sort of step missed our check against measurements. Against 4 measured apparent activation energies, of silanes with silica's OH and of water with Al–CH₃, with zero-point terms added, r²SCAN+rVV10 was off by 0.27 eV on average (31% of their mean size), and too low in 2. On the same structures the error was 0.26 eV (30%) in HSE06-D3(BJ), 0.28 eV (33%) in rev-vdW-DF2, 0.48 eV (56%) in RPBE. Of 5 differences over 0.3 eV between those cases, r²SCAN+rVV10 had the right sign in 3, and was off by 0.45 eV (55%) on average. One reference was measured in supercritical CO₂, and one is our slope through two measured rates. No barrier of a metal precursor, or on a nitride, was checked. As a rough test of energies, one molecule's ligand exchanges in r²SCAN+rVV10 released this share of a whole cycle's measured heat, which includes the film's condensation: 72% for Al₂O₃. RPBE has no dispersion term, so can put a state that dispersion binds, as it does a large adsorbed molecule, far too high. The methods' agreement is therefore also counted without it."}], "members": [{"member": "α-cristobalite SiO₂(101) with 4.9 single silanols per nm²", "note": "Its own record lists a doubt. In its adsorbed state a bond of the surface's own has already changed.", "r²SCAN+rVV10": -1.68, "HSE06-D3(BJ)": -1.74, "rev-vdW-DF2": -1.58, "RPBE": -1.36, "ωB97M-V on a cluster": -1.67}, {"member": "β-Si₃N₄(0001) with 6.0 NH₂ and 6.0 NH per nm²", "r²SCAN+rVV10": -0.99, "HSE06-D3(BJ)": -0.92, "rev-vdW-DF2": -0.88, "RPBE": -0.42, "ωB97M-V": -1.0}], "agreement": {"margin": 0.03, "all methods but RPBE and ωB97M-V on a cluster": {"on_each_member's_sign": {"agree": 2, "disagree": 0}, "on_each_pair's_order": {"agree": 1, "disagree": 0}}, "all methods": {"on_each_member's_sign": {"agree": 2, "disagree": 0}, "on_each_pair's_order": {"agree": 1, "disagree": 0}}, "HSE06-D3(BJ) against r²SCAN+rVV10": {"on_each_member's_sign": {"agree": 2, "disagree": 0}, "on_each_pair's_order": {"agree": 1, "disagree": 0}, "mean_difference": 0.005, "mean_absolute_difference_as_percent_of_the_mean_size": 4.9, "mean_absolute_difference_in_changes_between_members_as_percent_of_their_mean_size": 18.8}, "rev-vdW-DF2 against r²SCAN+rVV10": {"on_each_member's_sign": {"agree": 2, "disagree": 0}, "on_each_pair's_order": {"agree": 1, "disagree": 0}, "mean_difference": 0.105, "mean_absolute_difference_as_percent_of_the_mean_size": 7.9, "mean_absolute_difference_in_changes_between_members_as_percent_of_their_mean_size": 1.4}, "RPBE against r²SCAN+rVV10": {"on_each_member's_sign": {"agree": 2, "disagree": 0}, "on_each_pair's_order": {"agree": 1, "disagree": 0}, "mean_difference": 0.445, "mean_absolute_difference_as_percent_of_the_mean_size": 33.3, "mean_absolute_difference_in_changes_between_members_as_percent_of_their_mean_size": 36.2}}}, {"quantity": "the reaction energy, in eV", "methods_and_checks": [{"for": ["α-cristobalite SiO₂(101) with 4.9 single silanols per nm²"], "about": "Plane-wave PAW DFT on slabs in the DFT code, with no zero-point terms. A learned potential proposed the structures, r²SCAN+rVV10 converged them, and any other method is a single point on those. This sort of step missed our check against measurements. Against 4 measured apparent activation energies, of silanes with silica's OH and of water with Al–CH₃, with zero-point terms added, r²SCAN+rVV10 was off by 0.27 eV on average (31% of their mean size), and too low in 2. On the same structures the error was 0.26 eV (30%) in HSE06-D3(BJ), 0.28 eV (33%) in rev-vdW-DF2, 0.48 eV (56%) in RPBE. Of 5 differences over 0.3 eV between those cases, r²SCAN+rVV10 had the right sign in 3, and was off by 0.45 eV (55%) on average. One reference was measured in supercritical CO₂, and one is our slope through two measured rates. No barrier of a metal precursor, or on a nitride, was checked. As a rough test of energies, one molecule's ligand exchanges in r²SCAN+rVV10 released this share of a whole cycle's measured heat, which includes the film's condensation: 72% for Al₂O₃. RPBE has no dispersion term, so can put a state that dispersion binds, as it does a large adsorbed molecule, far too high. The methods' agreement is therefore also counted without it. A value “on a cluster” is a hybrid's on the slab, corrected to the named method on a cluster that is cut from it, and so isn't independent of that hybrid's."}, {"for": ["β-Si₃N₄(0001) with 6.0 NH₂ and 6.0 NH per nm²"], "about": "Plane-wave PAW DFT on slabs in the DFT code, with no zero-point terms. A learned potential proposed the structures, r²SCAN+rVV10 converged them, and any other method is a single point on those. This sort of step missed our check against measurements. Against 4 measured apparent activation energies, of silanes with silica's OH and of water with Al–CH₃, with zero-point terms added, r²SCAN+rVV10 was off by 0.27 eV on average (31% of their mean size), and too low in 2. On the same structures the error was 0.26 eV (30%) in HSE06-D3(BJ), 0.28 eV (33%) in rev-vdW-DF2, 0.48 eV (56%) in RPBE. Of 5 differences over 0.3 eV between those cases, r²SCAN+rVV10 had the right sign in 3, and was off by 0.45 eV (55%) on average. One reference was measured in supercritical CO₂, and one is our slope through two measured rates. No barrier of a metal precursor, or on a nitride, was checked. As a rough test of energies, one molecule's ligand exchanges in r²SCAN+rVV10 released this share of a whole cycle's measured heat, which includes the film's condensation: 72% for Al₂O₃. RPBE has no dispersion term, so can put a state that dispersion binds, as it does a large adsorbed molecule, far too high. The methods' agreement is therefore also counted without it."}], "members": [{"member": "α-cristobalite SiO₂(101) with 4.9 single silanols per nm²", "note": "Its own record lists a doubt. In RPBE another of its products lies lower.", "r²SCAN+rVV10": 0.04, "HSE06-D3(BJ)": 0.03, "rev-vdW-DF2": 0.04, "RPBE": 0.01}, {"member": "β-Si₃N₄(0001) with 6.0 NH₂ and 6.0 NH per nm²", "r²SCAN+rVV10": 0.59, "HSE06-D3(BJ)": 0.62, "rev-vdW-DF2": 0.55, "RPBE": 0.54, "ωB97M-V": 0.57}], "agreement": {"margin": 0.03, "all methods but RPBE": {"on_each_member's_sign": {"agree": 1, "disagree": 0, "too_close_to_tell": 1}, "on_each_pair's_order": {"agree": 1, "disagree": 0}}, "all methods": {"on_each_member's_sign": {"agree": 1, "disagree": 0, "too_close_to_tell": 1}, "on_each_pair's_order": {"agree": 1, "disagree": 0}}, "HSE06-D3(BJ) against r²SCAN+rVV10": {"on_each_member's_sign": {"agree": 1, "disagree": 0, "too_close_to_tell": 1}, "on_each_pair's_order": {"agree": 1, "disagree": 0}, "mean_difference": 0.01, "mean_absolute_difference_as_percent_of_the_mean_size": 6.3, "mean_absolute_difference_in_changes_between_members_as_percent_of_their_mean_size": 7.3}, "rev-vdW-DF2 against r²SCAN+rVV10": {"on_each_member's_sign": {"agree": 2, "disagree": 0}, "on_each_pair's_order": {"agree": 1, "disagree": 0}, "mean_difference": -0.02, "mean_absolute_difference_as_percent_of_the_mean_size": 6.3, "mean_absolute_difference_in_changes_between_members_as_percent_of_their_mean_size": 7.3}, "RPBE against r²SCAN+rVV10": {"on_each_member's_sign": {"agree": 1, "disagree": 0, "too_close_to_tell": 1}, "on_each_pair's_order": {"agree": 1, "disagree": 0}, "mean_difference": -0.04, "mean_absolute_difference_as_percent_of_the_mean_size": 12.7, "mean_absolute_difference_in_changes_between_members_as_percent_of_their_mean_size": 3.6}}}]}